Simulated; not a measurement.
{"formula": "LaGd2Mg3Ir2Pt", "space_group": "Amm2", "property": "Mössbauer parameters", "of": {"nucleus": "193Ir"}, "method": {"name": "r²SCAN", "program": "dft", "known_error": "These runs use the DFT code's usual PAW data, as the ground state did."}, "notes": ["The hyperfine field rests on the calculated magnetic order, leaves out its orbital and dipolar parts, which can be as large, and isn't given as a value. It has hardly been tested at this nucleus, and may be several times off.", "Spin–orbit coupling is left out, which can move the gradients at and beside Gd, Ir and Pt. In our tests it moved some heavy elements' by next to nothing, and Bi's in Bi₂Se₃ by over half.", "The gradients are those of the magnetic state, whose order, uneven filling of the orbitals or slight distortion can give a site a gradient or an asymmetry that the structure's symmetry forbids.", "The remaining notes are on the crystal's structure and ground state.", "r²SCAN can choose the wrong magnetic order in a metal."], "structure": {"cell": {"a": 4.076, "b": 12.758, "c": 7.45}, "sites": [["La", "2a", 0, 0, 0], ["Gd", "4d", 0, 0.2078, 0.371], ["Mg", "2b", 0.5, 0, 0.3394], ["Mg", "4e", 0.5, 0.1233, 0.6967], ["Ir", "4e", 0.5, 0.1692, 0.0764], ["Pt", "2a", 0, 0, 0.5713]], "relaxed_in": "r²SCAN", "starting_structure": "a calculated one from the Open Quantum Materials Database"}, "values": {"sites": {"Ir": {"isomer_shift_mm_per_s": 2.31, "quadrupole_splitting_mm_per_s": 2.77, "Vzz_1e21_V_per_m2": 16.7, "asymmetry": 0.68, "Vzz_axis": "along a", "contact_hyperfine_field_T": null}}}, "ground_state": {"method": "r²SCAN", "program": "dft", "energy_above_hull_meV_per_atom": 0, "magnetic_order": "antiferromagnetic"}, "notes_on_the_results": {"notes": ["The parameters are for atoms at rest. Velocities are for the γ ray of 73 keV. The splitting has the sign of eQVzz, for the ground level's tabulated quadrupole moment Q of +751 mb (Stone, IAEA, INDC(NDS)-0833, 2021).", "At Ir the calculation gives a contact hyperfine field of zero.", "By Löwdin's projections in the DFT code, Ir's d orbitals hold 8.33 electrons, and dxy + dx²−y² − (dxz + dyz)/2 − dz² is +0.03, with z along the axis of Vzz. These counts move charge from anions to cations, so they compare only between sites with like neighbours, and to about 0.03 electron. A positive imbalance makes Vzz more positive, but uneven p orbitals, which aren't counted, often outweigh it.", "The isomer shift is against Ir metal, from the density at the nucleus by a straight line that is fitted to the measured shifts of 7 sites. So few sites make the known error itself unsure, and five of them are complex ions, which we calculated in salts of our own choice."]}, "run_times": {"this_property": ["r²SCAN single point with electric field gradients (18 atoms, 576 k-points, spin-polarised): 6.6 min on 16 vCPUs (Intel Xeon).", "r²SCAN single point with electric field gradients on a coarser k-mesh as a check (18 atoms, 240 k-points, spin-polarised): 2.4 min on 16 vCPUs (Intel Xeon).", "r²SCAN single point (18 atoms, 240 k-points, spin-polarised): 47 s on 16 vCPUs (AMD EPYC).", "Together these used 2.6 vCPU-hours."]}}